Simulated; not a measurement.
{"formula": "SnN2", "space_group": "Pa-3", "property": "Bader charges", "method": {"name": "r²SCAN, with Bader's analysis of the density", "program": "our DFT code", "known_error": "In our tests on over 100 crystals, our DFT code's and VASP's mean charges of an element differed by 0.01 e in the median, and by about 0.3 e at most, in perchlorates, where our DFT code's match a calculation with all the electrons."}, "notes": ["A Bader charge is not an oxidation state: in a salt it's usually smaller, and in an alloy it also counts how the atoms share the space.", "Our own script averages the atoms' charges, and gives any maximum of the density on a bond between two like atoms of a non-metal or metalloid to those atoms.", "The values leave out spin–orbit coupling.", "The remaining notes are on the crystal's structure and ground state.", "The gap in r²SCAN is typically 20 to 30% too narrow, by our tests."], "structure": {"cell": {"a": 5.087}, "sites": [["Sn", "4a", 0, 0, 0], ["N", "8c", 0.4159, 0.4159, 0.4159]], "relaxed_in": "r²SCAN", "starting_structure": "a calculated one from the Open Quantum Materials Database"}, "values": {"mean_charges_e": {"Sn": 2.16, "N": -1.08}, "mean_basin_volumes_Å3": {"Sn": 11.3, "N": 10.8}}, "ground_state": {"method": "r²SCAN", "program": "our DFT code", "energy_above_hull_meV_per_atom": 358, "magnetic_order": "none"}, "run_times": {"this_property": ["Our DFT code, r²SCAN single point with Bader charges (12 atoms, 432 k-points): 17 s on 4 vCPUs (AMD EPYC)."]}}